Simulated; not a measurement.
{"formula": "Zn2AuInS4", "space_group": "I-42m", "property": "Bader charges", "method": {"name": "r²SCAN, with Bader's analysis of the density", "program": "our DFT code", "known_error": "In our tests on over 100 crystals, our DFT code's and VASP's mean charges of an element differed by 0.01 e in the median, and by about 0.3 e at most, in perchlorates, where our DFT code's match a calculation with all the electrons."}, "notes": ["A Bader charge is not an oxidation state: in a salt it's usually smaller, and in an alloy it also counts how the atoms share the space.", "Our own script averages the atoms' charges, and gives any maximum of the density on a bond between two like atoms of a non-metal or metalloid to those atoms.", "The values leave out spin–orbit coupling."], "values": {"mean_charges_e": {"Zn": 0.97, "Au": 0.15, "In": 1.35, "S": -0.86}, "mean_basin_volumes_Å3": {"Zn": 13.3, "Au": 25.4, "In": 18.4, "S": 25.8}}, "structure": {"cell": {"a": 5.559, "c": 11.249}, "sites": [["Zn", "4d", 0, 0.5, 0.25], ["Au", "2a", 0, 0, 0], ["In", "2b", 0, 0, 0.5], ["S", "8i", 0.2479, 0.2479, 0.3644]], "relaxed_in": "r²SCAN", "starting_structure": "a calculated one from the Alexandria database"}, "ground_state": {"method": "r²SCAN", "program": "our DFT code", "energy_above_hull_meV_per_atom": 85, "magnetic_order": "none"}, "notes_on_the_results": {"notes": ["The remaining notes are on the crystal's structure and ground state.", "At its size, the gap in r²SCAN is typically 20 to 40% too narrow, by our tests, and can be under half the real one."]}, "run_times": {"this_property": ["Our DFT code, r²SCAN single point with Bader charges (8 atoms, 245 k-points): 16 s on 4 vCPUs (AMD EPYC)."]}}